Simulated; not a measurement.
{"formula": "LiV2F6", "space_group": "P4_2/mnm", "property": "magnetic ground state among collinear orders", "method": {"name": "r²SCAN+U (U = 1 eV on V)", "program": "dft", "known_error": "On oxides and halides with a U in our tests, it told rightly whether a magnet has a net moment or is an antiferromagnet in 158 of 184, missed measured ordered moments by 0.3 μB on average, and gave an order to 10 of 11 that really have none. Its competing phases and elements may have used one too. Put on one zero, their energies agreed within 0.13 meV per atom in nine of ten, but about one magnetic run in fifty ended in another state."}, "notes": ["The moments are spins alone, and a site's is that within a sphere whose radius is about 0.4 of its atom's shortest bond.", "The polarisation is averaged over about 0.1 eV."], "caution": "Some of these results are doubtful; see the notes after them.", "structure": {"cell": {"a": 4.669, "c": 9.267}, "sites": [["Li", "2a", 0, 0, 0], ["V", "4e", 0, 0, 0.3327], ["F", "4f", 0.3045, 0.3045, 0], ["F", "8j", 0.3011, 0.3011, 0.3316]], "relaxed_in": "r²SCAN+U (U = 1 eV on V)", "starting_structure": "a calculated one from the Materials Project"}, "values": {"magnetic_order": "ferromagnetic", "kind_of_order_is_decided_in_this_method": true, "net_moment_μB_per_formula_unit": 5.0, "magnetisation_T": 0.58, "site_moments_μB": {"V": 1.92}, "spin_polarisation_at_fermi_level_percent": 100, "whole_band_gap_of_the_insulating_spin_eV": 7.95, "list_of_orders": [{"order": "parallel spins", "energy_meV_per_magnetic_atom": 0}, {"order": "spins opposed in none of the V–V pairs at 3.10 Å, half at 3.64 Å and all at 6.17 Å", "energy_meV_per_magnetic_atom": 16.7}, {"order": "spins opposed in none of the V–V pairs at 3.10 Å, half at 3.64 Å and none at 6.17 Å", "energy_meV_per_magnetic_atom": 17.1}, {"order": "spins opposed in all of the V–V pairs at 3.10 Å and none at 3.64 Å", "energy_meV_per_magnetic_atom": 18.8}]}, "ground_state": {"method": "r²SCAN+U", "program": "dft", "energy_above_hull_meV_per_atom": 0}, "notes_on_the_results": {"notes": ["By their coarse meshes of k-points, the list's energies can be several meV off.", "This is the lowest state found from 14 collinear starts. The list's distances and energies, per V, are from rougher runs with fewer k-points, on the structure relaxed from parallel spins. With the two compared states relaxed and with the full k-points, the best other state lies 13.5 meV per V higher. The list leaves out further states, from +23 up.", "The electrons with a U may settle in several states, and this is the lowest that a search found in this cell.", "It is a half-metal, with its gap in the minority spin.", "The crystal comes out as a metal with its U, which suits insulators: a U favours moments, and an order of charges or orbitals that would open a gap can be missed."]}}